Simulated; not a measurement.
{"formula": "Li3NiCo2O6", "space_group": "C2/m", "property": "relaxed structure and formation energy", "method": {"name": "r²SCAN+U (U = 2.4 eV on Ni and 2.3 eV on Co)", "program": "dft", "known_error": "On oxides and halides with a U in our tests, it missed measured formation enthalpies by 0.03 eV per atom and volumes by 1% on average. Its competing phases and elements may have used any of our builds. Put on one zero, their energies agreed within 0.13 meV per atom in nine of ten, but about one magnetic run in fifty ended in another state."}, "notes": ["A learned potential took the relaxation's first steps, and DFT finished it. No distortion of lower symmetry was looked for, except any that an order of spins or orbitals brings, so the crystal may be unstable against one.", "The hull is built from a list of measured and predicted phases of these elements, in the same method. Most of those were relaxed by a learned potential and then loosely by DFT, which in a few left the potential's cell as it was.", "The energies of the metals with a U, and of O₂, F₂ and Cl₂, each have a shift that is fitted to measured formation enthalpies.", "A label such as Li1 counts that element's sites, in the structure's order.", "The formation energy is relative to bcc Li, Ni's fitted energy, Co's fitted energy and O₂'s fitted energy.", "In our tests on oxides, the gap in r²SCAN with a U missed measured ones by 0.5 eV on average, and was about as often too wide as too narrow.", "r²SCAN+U can choose the wrong magnetic order, or give one to a crystal that really has none."], "caution": "Some of these results are doubtful; see the notes after them.", "values": {"formation_energy_eV_per_atom": -1.625, "energy_above_hull_meV_per_atom": 12, "band_gap_eV": 0.17, "gap_is_direct": false, "least_direct_gap_eV": 0.3, "density_g_per_cm3": 5.0, "volume_Å3_per_atom": 8.12, "magnetic_order": "ferromagnetic", "kind_of_order_is_decided_in_this_method": false, "net_moment_μB_per_formula_unit": 1.0, "dimensions_of_bonding": 3, "is_polar": false, "nearest_neighbours_Å": {"Co–O": 1.91, "Ni–O": 1.91, "Li–O": 1.98}, "neighbours": {"Li1 and Li2": "6 O at 1.98 to 2.26 Å [LiO₆ octahedron, uneven bonds, angles 83 to 97°]", "Ni": "6 O (4 at 1.91 and 2 at 2.05 Å) [NiO₆ octahedron, angles 84 to 96°]", "Co": "6 O (2 at 1.91, 3 at 1.92 and 1 at 1.93 Å) [CoO₆ octahedron, angles 86 to 94°]", "O1": "2 Co at 1.91 Å, 3 Li (1 at 1.98 and 2 at 2.05 Å) and 1 Ni at 2.05 Å", "O2": "3 Co at 1.92 Å and 3 Li (2 at 2.10 and 1 at 2.14 Å)", "O3": "2 Ni at 1.91 Å, 1 Co at 1.93 Å and 3 Li (2 at 2.09 and 1 at 2.26 Å)"}, "shortest_distances_of_other_pairs_Å": {"Li–Li": 2.72, "Li–Co": 2.8, "Ni–Ni": 2.8, "Co–Co": 2.8, "Li–Ni": 2.84, "Ni–Co": 2.86}, "lowest_mixture_of_other_formulas": [{"formula": "LiCoO2", "space_group": "R-3m", "share_of_atoms": 0.667, "formation_energy_eV_per_atom": -1.699, "structure_is_from": "the Materials Project"}, {"formula": "Li2NiO3", "space_group": "C2/m", "share_of_atoms": 0.25, "formation_energy_eV_per_atom": -1.604, "structure_is_from": "the Materials Project"}, {"formula": "NiO", "space_group": "Fm-3m", "share_of_atoms": 0.083, "formation_energy_eV_per_atom": -1.234, "structure_is_from": "the Materials Project"}], "energy_above_that_mixture_meV_per_atom": 12}, "structure": {"cell": {"a": 12.619, "b": 2.8, "c": 5.675, "beta": 103.72}, "sites": [["Li", "2c", 0, 0, 0.5], ["Li", "4i", 0.328, 0, 0.159], ["Ni", "2a", 0, 0, 0], ["Co", "4i", 0.3308, 0, 0.6679], ["O", "4i", 0.1672, 0, 0.1028], ["O", "4i", 0.1741, 0, 0.5658], ["O", "4i", 0.4877, 0, 0.7648]], "relaxed_in": "r²SCAN+U (U = 2.4 eV on Ni and 2.3 eV on Co)", "before_relaxation": {"source": "a calculated one from the Materials Project", "space_group": "C2/m", "cell": {"a": 12.69, "b": 2.857, "c": 11.56, "beta": 103.7}, "sites": [["Li", "2a", 0, 0, 0], ["Li", "2c", 0, 0, 0.5], ["Li", "4i", 0.3304, 0, 0.3252], ["Li", "4i", 0.332, 0, 0.8355], ["Ni", "4i", 0.0007, 0, 0.7504], ["Co", "4i", 0.3318, 0, 0.083], ["Co", "4i", 0.332, 0, 0.5829], ["O", "4i", 0.1683, 0, 0.3068], ["O", "4i", 0.1679, 0, 0.803], ["O", "4i", 0.1747, 0, 0.0324], ["O", "4i", 0.1756, 0, 0.5317], ["O", "4i", 0.4854, 0, 0.6253], ["O", "4i", 0.4881, 0, 0.1278]]}}, "notes_on_the_results": {"notes": ["Another state ties with parallel spins, which are shown by convention.", "The crystal's relaxation began in space group C2/m with 24 atoms in the primitive cell, and ended within 0.03 Å of a smaller cell in that group.", "Through its 6 O, Li1 shares edges with 6 Li, 2 Ni and 4 Co, and corners with 4 Ni and 2 Co. Through its 6 O, Li2 shares edges with 6 Li, 2 Ni and 4 Co, and corners with 1 Ni and 5 Co. Through its 6 O, Ni shares edges with 6 Li, 2 Ni and 4 Co, and corners with 6 Li. Through its 6 O, Co shares edges with 6 Li, 2 Ni and 4 Co, and corners with 6 Li.", "Another structure of this formula, one from the Materials Project in space group P-1, lies 7 meV per atom below the crystal. That structure has a formation energy of −1.631 eV per atom and 8.1 Å³ per atom, and is listed with 12 atoms in its primitive cell. On its own mesh of k-points, that structure's gap is 0.7 eV in r²SCAN+U (a full calculation may find another magnetic order, and a gap that differs by about 1 eV).", "The magnetic order is undecided, since the lowest states are too close to rank with confidence.", "The gap depends on the order: in r²SCAN+U and on the same k-points, another state, with opposed spins and no net moment, has a gap that is 0.30 eV wider.", "Occupations of the d shells' natural orbitals, out of 1 for each spin, with U = 2.3 eV on Co and 2.4 eV on Ni: Ni, majority 1.00 × 4, 0.61 and minority 1.00 × 3, 0.33, 0.26; Co, majority 0.99 × 3, 0.34, 0.33 and minority 0.99 × 2, 0.98, 0.34, 0.33.", "The electrons with a U may settle in several states, and this is the lowest that a search found in this cell.", "The band gap is indirect, from a point near k = (1, 0.08, −0.5) to a point near k = (0, 0.29, 0.5). Both edges of the gap belong to the majority spin. The least direct gap within one spin lies at a point near k = (1, 0.27, −0.5). Here k is in the reciprocal axes of the conventional cell."]}, "run_times": {"relaxation_and_ground_state": ["The learned potential PET-OMat, first guess at the structure, which DFT may not use (24 atoms): 11 s on 4 vCPUs (AMD EPYC).", "r²SCAN+U single point, 5 runs (24 atoms): from 15 s (80 k-points, light settings) to 60 s (54 k-points, spin-polarised) on 4 vCPUs (Intel Xeon), summing to 2.7 min.", "r²SCAN+U single point, 26 runs (spin-polarised): from 7 s (24 atoms, 54 k-points) to 3.6 min (96 atoms, 36 k-points, light settings) on 16 vCPUs, summing to 21 min.", "r²SCAN+U search for the lowest filling of the orbitals, 3 runs (24 atoms, spin-polarised, light settings): from 34 s (12 k-points) to 13 min (15 k-points) on 4 vCPUs (Intel Xeon), summing to 23 min.", "r²SCAN+U single point, with its SCF unconverged, 4 runs (24 atoms, 54 k-points, spin-polarised): 8.4 to 9.6 min each on 4 vCPUs (Intel Xeon), summing to 35 min.", "r²SCAN+U single point, 4 runs (24 atoms, 54 k-points, spin-polarised): 6.9 to 14 min each on 16 vCPUs (Intel Xeon), summing to 40 min.", "r²SCAN+U relaxation, 2 runs (spin-polarised): 84 s (24 atoms, 225 k-points, 9 steps) and 91 s (48 atoms, 54 k-points, 8 steps) on 16 vCPUs (Intel Xeon).", "r²SCAN+U single point with band energies, 3 runs (12 atoms, 450 k-points, spin-polarised): from 22 s (bands at 30 k-points) to 23 s (bands at 350 k-points) on 16 vCPUs (Intel Xeon), summing to 67 s.", "Together these used 22 vCPU-hours."]}}